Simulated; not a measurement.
{"series": "Splitting the dimer of BBrZ2, in the gas", "what_changes": "the ligand Z", "about": "These values are gathered from the members' own records, and the series may have further members that aren't given here. A pair of members is compared in the methods that have both. The methods disagree on it if two put it in opposite orders, each by more than any stated margin, and it's otherwise too close to tell if one is within that margin. Signs are counted likewise. A percentage is null where the mean size is within the margin. Agreement between methods doesn't show that they're right.", "quantities": [{"quantity": "the reaction's enthalpy at 298 K, in kJ/mol", "methods_and_checks": ["Single points, in Gaussian bases, on PBE0-D3(BJ) structures, with shared vibrational and spin–orbit terms. CCSD(T) is in a triple-zeta basis, with MP2's correction to quadruple zeta. A member may never have been made. The check that follows covers only the members that are marked as within it. On 20 measured enthalpies of splitting dimers (halides of Li, Na, K, Al, Ga, In, Sn and Fe, and Al2Me6), ωB97M-V is off by a mean of 5 kJ/mol (3.1%), and passes the marks that were set beforehand."], "members": [{"member": "BH2Br (Z = H)", "note": "The dimer is bridged by 2 H.", "ωB97M-V": 91.4, "PBE0-D3(BJ)": 115.4, "r²SCAN-D4": 109.0, "ωB97M(2)": 92.6, "CCSD(T)": 88.7}, {"member": "BMe2Br (Z = Me)", "note": "The lowest dimer found is a loose pair, with no bonded bridge.", "ωB97M-V": 15.0, "PBE0-D3(BJ)": 13.2, "r²SCAN-D4": 12.6, "ωB97M(2)": 12.5, "CCSD(T)": 15.1}, {"member": "BCl2Br (Z = Cl)", "note": "The lowest dimer found is a loose pair, with no bonded bridge.", "ωB97M-V": 10.0, "PBE0-D3(BJ)": 9.6, "r²SCAN-D4": 7.7, "ωB97M(2)": 8.5, "CCSD(T)": 9.3}], "agreement": {"margin": 4.0, "all methods": {"on_each_member's_sign": {"agree": 3, "disagree": 0}, "on_each_pair's_order": {"agree": 2, "disagree": 0, "too_close_to_tell": 1}}, "PBE0-D3(BJ) against ωB97M-V": {"on_each_member's_sign": {"agree": 3, "disagree": 0}, "on_each_pair's_order": {"agree": 2, "disagree": 0, "too_close_to_tell": 1}, "mean_difference": 7.27, "mean_absolute_difference_as_percent_of_the_mean_size": 22.5, "mean_absolute_difference_in_changes_between_members_as_percent_of_their_mean_size": 31.7}, "r²SCAN-D4 against ωB97M-V": {"on_each_member's_sign": {"agree": 3, "disagree": 0}, "on_each_pair's_order": {"agree": 3, "disagree": 0}, "mean_difference": 4.3, "mean_absolute_difference_as_percent_of_the_mean_size": 19.2, "mean_absolute_difference_in_changes_between_members_as_percent_of_their_mean_size": 24.6}, "ωB97M(2) against ωB97M-V": {"on_each_member's_sign": {"agree": 3, "disagree": 0}, "on_each_pair's_order": {"agree": 2, "disagree": 0, "too_close_to_tell": 1}, "mean_difference": -0.933, "mean_absolute_difference_as_percent_of_the_mean_size": 4.5, "mean_absolute_difference_in_changes_between_members_as_percent_of_their_mean_size": 4.5}, "CCSD(T) against ωB97M-V": {"on_each_member's_sign": {"agree": 3, "disagree": 0}, "on_each_pair's_order": {"agree": 3, "disagree": 0}, "mean_difference": -1.1, "mean_absolute_difference_as_percent_of_the_mean_size": 3.0, "mean_absolute_difference_in_changes_between_members_as_percent_of_their_mean_size": 3.4}}}]}